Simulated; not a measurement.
{"formula": "Ag2SnSe3", "space_group": "Fdd2", "property": "Mössbauer parameters", "of": {"nucleus": "119Sn"}, "method": {"name": "r²SCAN+rVV10", "program": "dft", "known_error": "In our tests its isomer shifts missed 27 measured ones by 0.12 mm/s on average, and its splittings were typically a quarter off, and too large for tin(II)."}, "notes": ["The parameters are for atoms at rest. Velocities are for the γ ray of 23.87 keV. The splitting has the sign of eQVzz, for the excited level's tabulated quadrupole moment Q of −132 mb (Stone, IAEA, INDC(NDS)-0833, 2021).", "The isomer shift is against CaSnO₃ or SnO₂, from the density at the nucleus by a straight line that is fitted to the measured shifts of 27 sites. How well it ranks similar crystals hasn't been tested.", "Spin–orbit coupling is left out, which can move the gradients at and beside Sn. In our tests it moved some heavy elements' by next to nothing, and Bi's in Bi₂Se₃ by over half.", "The remaining notes are on the crystal's structure and ground state.", "r²SCAN+rVV10 puts Cu's and Ag's filled d levels too high, so such a compound's gap is typically 0.6 to 1.1 eV too narrow, and can close."], "caution": "The crystal's structure or ground state is in some doubt; see the notes after the results.", "values": {"sites": {"Sn": {"isomer_shift_mm_per_s": 1.71, "quadrupole_splitting_mm_per_s": 0.75, "Vzz_1e21_V_per_m2": -8.71, "asymmetry": 0.44, "Vzz_axis": "at 29° to its shortest bond (to Se)"}}}, "structure": {"cell": {"a": 8.654, "b": 26.114, "c": 11.165}, "sites": [["Ag", "8a", 0, 0, 0], ["Ag", "8a", 0, 0, 0.4082], ["Ag", "16b", 0.0912, 0.1908, 0.4692], ["Sn", "16b", -0.0194, 0.3372, 0.468], ["Se", "16b", -0.0308, 0.4189, 0.3344], ["Se", "16b", 0.0478, 0.0952, 0.363], ["Se", "16b", 0.0284, 0.2409, 0.8351]], "relaxed_in": "r²SCAN+rVV10", "starting_structure": "a calculated one from the Alexandria database"}, "ground_state": {"method": "r²SCAN+rVV10", "program": "dft", "energy_above_hull_meV_per_atom": 18, "magnetic_order": "none"}, "notes_on_the_results": {"notes": ["By Löwdin's projections, Sn's valence shell holds 1.30 s and 2.06 p electrons, of which the p orbital along the axis of Vzz holds 0.70 electrons, and the two across it 0.68 each on average. These counts move charge from anions to cations, so they compare only between sites with like neighbours, and to about 0.03 electron. In our tests an imbalance of under 0.2 electron followed the gradient poorly. In a few test crystals an s electron was worth about +3.6 mm/s of shift, and a p electron −0.4.", "The remaining notes are on the crystal's structure and ground state.", "The crystal's relaxation moved far from the starting structure."]}, "run_times": {"this_property": ["r²SCAN+rVV10 single point with electric field gradients (24 atoms, 72 k-points): 39 s on 16 vCPUs (AMD EPYC).", "r²SCAN+rVV10 single point (24 atoms, 72 k-points): 55 s on 16 vCPUs (AMD EPYC).", "Together these used 25 vCPU-minutes."]}}